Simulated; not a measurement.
{"formula": "Ba3MgIr2O9", "space_group": "P6_3/mmc", "property": "a calculation that gave no result", "of": {"calculation": "the phonons' Boltzmann equation", "settings": {"functional": "r2SCAN", "temperature": 300, "grain": 100}}, "method": {"name": "the phonons' Boltzmann equation, for the crystal as relaxed in r²SCAN", "program": "dft"}, "notes": ["The remaining notes are on the crystal's structure and ground state.", "Without a U, r²SCAN can turn an insulating oxide or halide with moments into a metal.", "The magnetic orders were compared without spin–orbit coupling, which is strong on Ir, and can change which is lowest.", "r²SCAN can give a metal moments that are too large, or that the real one lacks, and can choose the wrong order."], "caution": "The crystal's structure or ground state is in some doubt; see the notes after the results.", "structure": {"cell": {"a": 5.759, "c": 14.18}, "sites": [["Ba", "2b", 0, 0, 0.25], ["Ba", "4f", "1/3", "2/3", 0.0849], ["Mg", "2a", 0, 0, 0], ["Ir", "4f", "1/3", "2/3", 0.6602], ["O", "6h", 0.5099, 0.0198, 0.25], ["O", "12k", 0.1728, 0.3456, 0.5832]], "relaxed_in": "r²SCAN", "starting_structure": "a calculated one from the Materials Project"}, "ground_state": {"method": "r²SCAN", "program": "dft", "energy_above_hull_meV_per_atom": 6, "magnetic_order": "antiferromagnetic"}, "notes_on_the_results": {"notes": ["The conductivity isn't settled, since in 2 of the first 2 pairs of displaced supercells the electrons settled with other magnetic moments than the crystal's at rest. The supercells have other k-points and another smearing than the ground state, which can change a metal's moments too.", "The remaining notes are on the crystal's structure and ground state.", "Spin–orbit coupling takes the ground state's density of states at the Fermi level from 0.18 to 0.54 per eV per atom. So large a change may come from a sharp peak, and is then unreliable.", "By the formula's charges, its Ir has four 5d electrons, and in an octahedron spin–orbit coupling usually leaves such an ion with no moment (J = 0). So the real crystal may well have no moments on Ir, and no order of them. In our tests K₂OsBr₆ and Ba₂YIrO₆ kept their moments even with the coupling, though both are really non-magnetic (Warzanowski et al., doi:10.1103/PhysRevB.108.125120, 2023; and Hammerath et al., arXiv:1707.06027, 2017).", "Spin–orbit coupling takes the ground state's largest spin moment from 0.34 to 0.23 μB."]}, "run_times": {"this_calculation": ["Drawing of randomly displaced supercells: 3 s on 4 vCPUs (AMD EPYC).", "r²SCAN single point, 2 runs (300 atoms, 2×2×2 k-mesh, spin-polarised): 8.8 to 20 min each on 32 vCPUs (Intel Xeon).", "r²SCAN single point, 2 runs (180 atoms, 12 k-points, spin-polarised): 6.5 to 19 min each on 16 vCPUs (AMD EPYC).", "Together these used 22 vCPU-hours."]}}